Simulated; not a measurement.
{"formula": "Gd3NiSi2", "space_group": "Pnma", "property": "magnetic ground state among collinear orders", "method": {"name": "r²SCAN", "program": "dft", "known_error": "On compounds whose moments are Gd's in our tests, it told rightly whether a magnet has a net moment or is an antiferromagnet in 74 of 88, and gave a net moment to 14 of the 68 antiferromagnets. Its competing phases and elements may have used any of our builds. Put on one zero, their energies agreed within 0.13 meV per atom in nine of ten, but about one magnetic run in fifty ended in another state."}, "notes": ["The moments are spins alone, and a site's is that within a sphere whose radius is about 0.4 of its atom's shortest bond.", "A label such as Gd1 counts that element's sites, in the structure's order.", "The polarisation is averaged over about 0.1 eV.", "In our tests r²SCAN made most magnetic metals' net moments too large, a few by over half. A weak moment can be several times too large, and even a large one may not be real."], "caution": "Some of these results are doubtful; see the notes after them.", "values": {"magnetic_order": "ferromagnetic", "kind_of_order_is_decided_in_this_method": true, "net_moment_μB_per_formula_unit": 22.3, "magnetisation_T": 1.93, "site_moments_μB": {"Gd1": 7.16, "Gd2": 7.15, "Gd3": 7.15, "Ni": -0.22, "Si1": -0.09, "Si2": -0.08}, "spin_polarisation_at_fermi_level_percent": 49, "list_of_orders": [{"order": "parallel spins", "energy_meV_per_magnetic_atom": 0}, {"order": "spins opposed in all of the Gd2–Gd3 pairs at 3.52 Å, all of the Gd3–Gd3 pairs at 3.64 Å and none of the Gd1–Gd3 pairs at 3.79 Å", "energy_meV_per_magnetic_atom": 28}, {"order": "spins opposed in none of the Gd2–Gd3 pairs at 3.52 Å, all of the Gd3–Gd3 pairs at 3.64 Å and none of the Gd1–Gd3 pairs at 3.79 Å", "energy_meV_per_magnetic_atom": 31}]}, "measured": ["The measured magnetic order of its Gd atoms is ferromagnetic, by magnetisation measurements, on an annealed sample (Tencé et al., Intermetallics, 2009).", "The measured net moment is 21.57 μB per formula unit, by magnetisation measurements, on an annealed sample (Tencé et al., Intermetallics, 2009).", "A real order can be non-collinear, or repeat over a longer distance than any of the few arrangements that are calculated.", "A measured moment includes the orbital part, which a calculation without spin–orbit coupling leaves out.", "Measured: net moment 3.6 μB/atom (by magnetisation measurements, on an annealed sample)."], "structure": {"cell": {"a": 11.446, "b": 4.1, "c": 11.454}, "sites": [["Gd", "4c", 0.0582, 0.25, 0.1243], ["Gd", "4c", 0.2116, 0.25, 0.8028], ["Gd", "4c", 0.3825, 0.25, 0.0587], ["Ni", "4c", 0.1297, 0.25, 0.3668], ["Si", "4c", 0.3007, 0.25, 0.4919], ["Si", "4c", 0.4708, 0.25, 0.8146]], "relaxed_in": "r²SCAN", "starting_structure": "a measured one from the Crystallography Open Database"}, "ground_state": {"method": "r²SCAN", "program": "dft", "energy_above_hull_meV_per_atom": 0}, "notes_on_the_results": {"notes": ["By their coarse meshes of k-points, the list's energies can be several meV off.", "This is the lowest state found from 32 collinear starts. The list's distances and energies, per Gd, are from rougher runs with fewer k-points, on the structure relaxed from parallel spins. With the two compared states relaxed and with the full k-points, the best other state lies 25 meV per Gd higher. The list leaves out further states, from +39 up."]}}